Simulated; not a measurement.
{"fragment": "CoCl", "formula": "CoCl", "covered_by": "Si*, 18 in the cell, or 15.4 a nm²", "face": "CoSi(100)", "about": "Part of a network of reactions for the thermal atomic layer deposition of CoSi on itself. The slab was cut from the crystal at rev-vdW-DF2's lattice (a = 4.419 Å), and is 7.5 Å thick, with its lowest 50% of atoms held and Co and Si outermost. In rev-vdW-DF2 it had the lowest surface energy, by only 1 to 3%, of 29 endings of 6 low-index faces that aren't polar, each in its smallest cell, at chemical potentials midway between those of the film's equilibria with its two neighbouring solids. In rev-vdW-DF2's tests of this slab with Cl, CO and an adatom, a finer k-mesh than the energies' moved an energy of adsorption by up to 0.008 eV (0.5%), a wider cell (where the site was the same) by 0.005 eV (0.3%), and more held layers by 0.01 eV (0.7%), where the percentages are of those energies' mean size. The clean slab has no moment in rev-vdW-DF2, but r²SCAN+rVV10 has a magnetic state that is 20 meV an atom lower, which isn't used.", "method": "Plane-wave PAW DFT in our DFT code. rev-vdW-DF2 made the structures and vibrations, from starts that learned potentials proposed, and r²SCAN+rVV10, optB88-vdW and RPBE are single points on those structures. optB88-vdW is close kin to rev-vdW-DF2, so their agreement shows little. RPBE has no dispersion, so it binds large fragments too weakly, to the slab and to each other. A star marks what is adsorbed. Energies are electronic, with no zero-point energy unless they say so. PET-MAD ran with D3 dispersion. The slab is Co48Si48, with its lowest 48 atoms held, in a cell of 1.17 nm² by 25 Å, with a dipole correction. Its k-mesh is 2×2 shifted for structures and 3×3 for energies, which are extrapolated from a Gaussian smearing of 0.2 eV. Each energy had a search for lower electronic states. rev-vdW-DF2's also tested for a magnet, and the other methods have spin only where it found one. In a bond or a structure the slab's atoms are marked (s) and the layer's (l), and z is from the slab's highest atom under the layer alone. Atoms count as bonded within 1.22 times the sum of their covalent radii plus 0.1 Å, and hollows of different stacking aren't told apart. Wavenumbers are with the slab held still, so by the reduced mass the stretch of a bond to one of its atoms is too low, by up to about half where that atom is much the lighter. The layer is held still too, so the stretch of a heavy atom's bond to one of its light atoms can be several times too low. The layer serves as the surface. Its atoms stay near their places in the lowest arrangement found in which all touch the slab, and none of the slab's moves by over about 1.8 Å. Each energy is taken against that layer alone. Whatever the equation names is added to the whole layer. Whether such a layer would form, or last at a process's temperature, isn't tested here.", "the_layer_alone_in_rev-vdW-DF2": {"copies_by_their_bonds": {"Si to 1 Co and 1 Si": 10, "Si to 1 Co and 2 Si": 2, "Si to 2 Co and 2 Si": 2, "Si to 2 Co and 3 Si": 2, "Si to 2 Co and 1 Si": 1, "Si to 1 Co": 1}, "contacts_of_bonding_length_between_copies": {"Si–Si": 27}}, "known_errors": ["Against 9 binding energies of H, O and small molecules on Ru, Rh and Ir, derived from measurements, the mean absolute error was 0.33 eV (29% of the mean size) in rev-vdW-DF2, 0.49 (43%) in r²SCAN+rVV10, 0.33 (29%) in optB88-vdW and 0.29 (25%) in RPBE. In rev-vdW-DF2, all of them were too strong. RPBE's error is mostly that of NH₃ and two alkanes, which it binds too weakly or not at all. In rev-vdW-DF2, 7 differences between them of over 0.2 eV (0.61 on average) were 25% off, and 100% had the right sign. So rev-vdW-DF2 missed our pass mark (0.2 eV and 25%, with differences under 50% off and 85% right in sign). Trends between faces are barely tested. No measured case had a halogen, a precursor or a large ligand, or was on Mo or a compound.", "In all 26 whole reactions that were checked against tabulated enthalpies (of metal halides, carbonyls and RuO₄), all four methods put the way from the gaseous precursor to the film too far uphill, by a mean 1.6 to 1.9 eV a molecule (47% to 57% of the mean size). Their spread doesn't show this error, and how it's shared among the steps is unknown.", "That check is of clean faces. Among spectators only two values were checked, water's binding among O on Ru and CO's barrier to burning among O on Rh (with 0.44 of a layer, against the measured 0.5), and the mean absolute error was 0.18 eV (20% of the mean size) in rev-vdW-DF2, 0.33 (37%) in r²SCAN+rVV10, 0.18 (21%) in optB88-vdW and 0.27 (30%) in RPBE. These are too few for a pass.", "A lower arrangement may exist. A fragment that is no step's reactant has seldom had such a start.", "Of 161 random states and tops on covered faces, a search twice as long from another seed found one lower by over 0.1 eV for 29 (18%), by 1.12 eV at most, and only a higher one for 25. It found one for 1 of the 2 that had none.", "In 14 random cases with no spin in the narrower cells, VASP's r²SCAN+rVV10 gave the saddles' heights over their two ends within 0.008 eV of this program's on average (1.0% of their mean size), and 0.04 eV at worst."], "search": "The learned potential PET-MAD relaxed 40 starts, and then 16 changes to the lowest. Another learned potential relaxed the lowest again, with more starts. DFT relaxed 5 of the proposed structures.", "reaction": "Co(solid) + HCl(g) → CoCl* + 0.5 H2(g)", "its_energy_eV": {"covered": {"rev-vdW-DF2": -1.34, "r²SCAN+rVV10": -1.24, "optB88-vdW": -1.33, "RPBE": -0.95, "range": "0.39 eV, 32% of their mean size (0.10 eV without RPBE)", "signs": "agree"}, "clean": {"rev-vdW-DF2": -0.84, "optB88-vdW": -0.91, "RPBE": -0.59}}, "rise_from_the_clean_face_eV": {"rev-vdW-DF2": -0.51, "r²SCAN+rVV10": -0.57, "optB88-vdW": -0.41, "RPBE": -0.37, "range": "0.20 eV, 43% of their mean size (0.16 eV without RPBE)", "signs": "agree"}, "in_rev-vdW-DF2": {"bonded": "Co to 1 Co and 6 Si; Cl to 1 Si", "bonded_on_the_clean_face": "Co to 3 Co and 2 Si; Cl to 1 Co", "bonds_to_the_slab_Å": {"Co1–Si(l)": [2.21, 2.27, 2.28, 2.31, 2.4], "Co1–Si(s)": [2.31], "Co1–Co(s)": [2.6], "Cl2–Si(l)": [2.47]}, "own_bonds_Å": {"Co1–Cl2": 2.28}, "bader_charge_e": -1.05, "bader_charges_e": {"Co1": -0.51, "Cl2": -0.55}, "work_function_eV": {"the_layer_alone": 4.58, "with_it": 4.88}, "wavenumbers_cm-1": "80 85 163 241 252 305", "structure_Å": "Co1 0.00 0.00 2.00; Cl2 -0.89 0.41 4.06; Si(s) -0.61 0.63 -0.14; Co(s) 1.66 -0.35 0.03; Si(l) -1.71 1.56 2.03; Si(l) 1.23 -1.91 1.84; Si(l) -1.38 -1.51 1.18; Si(l) 1.24 1.80 1.33; Si(l) 2.21 -0.01 2.93"}, "notes": ["The solid metal has r²SCAN+rVV10's own change with spin, which is larger than rev-vdW-DF2's. So no energy against it is given in that method where the surface takes rev-vdW-DF2's."], "notes_on_the_results": {"doubts": ["CoCl* on the clean face has a moment, but r²SCAN+rVV10 would make the whole slab a magnet. So that method ran without spin, and its energy includes rev-vdW-DF2's change with spin, of -0.07 eV."]}, "run_times": ["a search for a fragment's layers with the learned potential PET-MAD (120 atoms): 4,148 s on 16 vCPUs (AMD EPYC).", "anneals by molecular dynamics, and relaxations with a learned potential, and not DFT (114 atoms): 152 s on one shared H100.", "relaxations with a learned potential, and not DFT, 2 runs (114 to 116 atoms): 2 to 9 s each on one shared H100.", "rev-vdW-DF2 relaxation of a slab in our DFT code, 10 runs (114 to 116 atoms): 94 to 1,164 s each on 16 vCPUs (AMD EPYC, Intel Xeon).", "rev-vdW-DF2 single point on a slab in our DFT code, with a search for lower electronic states, 4 runs (114 to 116 atoms): 40 to 974 s each on 16 vCPUs (AMD EPYC, Intel Xeon).", "a search for a fragment's poses with the learned potential PET-MAD (116 atoms): 356 s on 16 vCPUs (AMD EPYC).", "r²SCAN+rVV10 single point on a slab in our DFT code, with a search for lower electronic states, 2 runs (114 to 116 atoms): 251 to 459 s each on 16 vCPUs (AMD EPYC, Intel Xeon).", "optB88-vdW single point on a slab in our DFT code, with a search for lower electronic states, 2 runs (114 to 116 atoms): 67 to 145 s each on 16 vCPUs (Intel Xeon).", "RPBE single point on a slab in our DFT code, with a search for lower electronic states, 2 runs (114 to 116 atoms): 50 to 122 s each on 16 vCPUs (AMD EPYC, Intel Xeon).", "rev-vdW-DF2 force constants of an adsorbate by finite differences in our DFT code (116 atoms): 228 s on 16 vCPUs (AMD EPYC)."]}